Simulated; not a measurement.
{"formula": "PbTm2Se4", "space_group": "Pnma", "property": "band gap", "method": {"name": "HSE06, without phonons or spin–orbit coupling, but for the values that name the coupling", "program": "Our DFT code (and our DFT code for the ground state's spin–orbit coupling)", "known_error": "In our tests on 56 compounds of Tl, Pb or Bi, HSE06 without spin–orbit coupling missed the measured gap by 0.5 eV on average, and was usually too wide."}, "notes": ["HSE06's band edges were sought on its k-mesh, at points where the ground state's bands lie at or near their edges, and where its own levels pointed to a narrower gap. So a place that symmetry doesn't fix is usually taken from those bands, and is only rough.", "Real 4f levels can lie within the gap, and absorb light below it.", "In our tests on 16 gaps under 4 eV, HSE06 with the coupling was 0.2 eV narrower than measured on average, and it can be 1 eV narrower in an ionic crystal.", "Coordinates of k are in the reciprocal axes of the conventional cell.", "The remaining notes are on the crystal's structure and ground state.", "Tm is calculated as trivalent, with its 4f electrons held in the core, so their moment and levels are left out. Its PAW file is pslibrary's, regenerated with an added f projector that was set by agreement with VASP.", "Tm's empty 4f level may really lie below the conduction band, and narrow the gap."], "caution": "The crystal's structure or ground state is in some doubt; see the notes after the results.", "structure": {"cell": {"a": 12.407, "b": 4.048, "c": 14.78}, "sites": [["Pb", "4c", 0.2228, 0.25, 0.1686], ["Tm", "4c", 0.0578, 0.25, 0.3917], ["Tm", "4c", 0.0829, 0.25, 0.9021], ["Se", "4c", 0.0921, 0.25, 0.5769], ["Se", "4c", 0.2943, 0.25, 0.832], ["Se", "4c", 0.3715, 0.25, 0.5288], ["Se", "4c", 0.4798, 0.25, 0.2865]], "relaxed_in": "r²SCAN+rVV10", "starting_structure": "a calculated one from the Materials Project"}, "values": {"band_gap_eV": 2.63, "gap_type": "indirect", "valence_top_at": "Γ", "conduction_bottom_at": "near k = (0, 0.4, 0.47)", "least_direct_gap_eV": 2.66, "least_direct_gap_at": "Γ", "band_gap_with_spin_orbit_eV": 2.13, "least_direct_gap_with_spin_orbit_eV": 2.34}, "ground_state": {"method": "r²SCAN+rVV10", "program": "Our DFT code, and our DFT code for spin–orbit coupling", "energy_above_hull_meV_per_atom": 7, "band_gap_eV": 2.23, "band_gap_with_spin_orbit_eV": 1.74, "magnetic_order_without_4f_moments": "none"}, "notes_on_the_results": {"notes": ["The gap with spin–orbit coupling is HSE06's, less the 0.50 eV that the coupling takes from the gap in r²SCAN+rVV10 on this structure. That is only an estimate. The least direct gap with it is estimated in the same way. HSE06 itself wasn't run with the coupling, which the build that ran it can't add with 4f electrons in the core.", "The remaining notes are on the crystal's structure and ground state.", "Learned potentials relaxed some other structures of this formula and put them higher, and DFT didn't calculate them, so one may still be lower.", "The earlier builds can't add it with PAW files that hold 4f electrons in the core. The two runs' gaps are 1.71 eV with the coupling and 2.21 eV without it, and the gap that is given adds that change to the ground state's own."]}, "run_times": {"this_property": ["Our DFT code, HSE06 single point with band energies (28 atoms, 12 k-points, bands at 5 k-points): 7.4 min on 32 vCPUs (AMD EPYC)."]}}